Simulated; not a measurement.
{"formula": "CsGeB3O7", "space_group": "Pna2_1", "property": "relaxed structure and formation energy", "method": {"name": "r²SCAN", "program": "dft", "known_error": "On oxides and halides in our tests, it missed measured formation enthalpies by 0.07 eV per atom and volumes by 1% on average. Its competing phases and elements may have used any of our builds. Put on one zero, their energies agreed within 0.13 meV per atom in nine of ten, but about one magnetic run in fifty ended in another state."}, "notes": ["A learned potential took the relaxation's first steps, and DFT finished it. No distortion of lower symmetry was looked for, except any that an order of spins or orbitals brings, so the crystal may be unstable against one.", "The hull is built from a list of measured and predicted phases of these elements, in the same method. Most of those were relaxed by a learned potential and then loosely by DFT, which in a few left the potential's cell as it was.", "A label such as B1 counts that element's sites, in the structure's order.", "The formation energy is relative to bcc Cs, diamond Ge, α-rhombohedral B and O₂ molecules.", "Our list of phases has no other structure of this formula, so none was compared.", "The gap in r²SCAN is typically 20 to 30% too narrow, by our tests."], "structure": {"cell": {"a": 9.58, "b": 9.855, "c": 7.018}, "sites": [["Cs", "4a", 0.0035, 0.1723, 0], ["Ge", "4a", 0.2275, 0.3891, 0.4876], ["B", "4a", 0.0411, 0.718, 0.9531], ["B", "4a", 0.1517, 0.5644, 0.1919], ["B", "4a", 0.1733, 0.509, 0.8612], ["O", "4a", 0.0744, 0.6741, 0.1477], ["O", "4a", 0.0932, 0.6159, 0.8129], ["O", "4a", 0.1043, 0.8507, 0.9147], ["O", "4a", 0.1095, 0.2625, 0.4307], ["O", "4a", 0.1856, 0.5459, 0.3802], ["O", "4a", 0.1997, 0.4767, 0.0523], ["O", "4a", 0.2356, 0.4222, 0.7346]], "relaxed_in": "r²SCAN", "before_relaxation": {"source": "a measured one from the Crystallography Open Database", "space_group": "Pna2_1", "cell": {"a": 9.542, "b": 9.823, "c": 7.009}, "sites": [["Cs", "4a", 0.0035, 0.173, 0], ["Ge", "4a", 0.2301, 0.3904, 0.4883], ["B", "4a", 0.0394, 0.7178, 0.9548], ["B", "4a", 0.1524, 0.5646, 0.1914], ["B", "4a", 0.1749, 0.5109, 0.8611], ["O", "4a", 0.0742, 0.6744, 0.1482], ["O", "4a", 0.0919, 0.6163, 0.8131], ["O", "4a", 0.1014, 0.8522, 0.9145], ["O", "4a", 0.1125, 0.2635, 0.432], ["O", "4a", 0.1875, 0.5469, 0.3796], ["O", "4a", 0.2008, 0.4781, 0.0514], ["O", "4a", 0.2386, 0.4247, 0.7342]]}}, "values": {"formation_energy_eV_per_atom": -2.402, "energy_above_hull_meV_per_atom": 0, "cohesive_energy_eV_per_atom": 5.99, "band_gap_eV": 5.52, "gap_is_direct": true, "least_direct_gap_eV": 5.52, "density_g_per_cm3": 3.51, "volume_Å3_per_atom": 13.8, "magnetic_order": "none", "dimensions_of_bonding": 3, "is_polar": true, "nearest_neighbours_Å": {"B–O": 1.35, "Ge–O": 1.73, "Cs–O": 2.99}, "neighbours": {"Cs": "12 O at 2.99 to 3.88 Å and 1 Ge at 3.80 Å [2 more O at 4.22 to 4.24 Å]", "Ge": "4 O (2 at 1.73 and 2 at 1.77 Å) [GeO₄ tetrahedron, angles 106 to 113°]", "B1": "4 O (1 at 1.46, 2 at 1.47 and 1 at 1.49 Å)", "B2 and B3": "3 O at 1.35 to 1.40 Å", "O1 and O2": "2 B at 1.35 to 1.49 Å (123 to 125° apart) and 1 Cs at 2.99 to 3.17 Å", "O3 and O5": "1 B at 1.37 to 1.47 Å, 1 Ge at 1.73 to 1.77 Å (B–O–Ge 122 to 125°) and 2 Cs at 3.10 to 3.42 Å", "O4": "1 B at 1.46 Å, 1 Ge at 1.73 Å (B–O–Ge 122°) and 1 Cs at 3.31 Å", "O6": "2 B at 1.38 and 1.40 Å (118° apart) and 2 Cs at 3.28 and 3.56 Å", "O7": "1 B at 1.37 Å, 1 Ge at 1.77 Å (B–O–Ge 137°) and 3 Cs (1 at 3.30, 1 at 3.80 and 1 at 3.88 Å)"}, "shortest_distances_of_other_pairs_Å": {"Cs–B": 3.39}, "lowest_mixture_of_other_formulas": [{"formula": "CsB3O5", "space_group": "P2_12_12_1", "share_of_atoms": 0.75, "formation_energy_eV_per_atom": -2.592, "structure_is_from": "the Materials Project"}, {"formula": "GeO2", "space_group": "P4_2/mnm", "share_of_atoms": 0.25, "formation_energy_eV_per_atom": -1.818, "structure_is_from": "the Materials Project"}], "energy_above_that_mixture_meV_per_atom": -4}, "measured": ["Measured at an unlisted temperature: a = 9.542 Å, b = 9.823 Å and c = 7.009 Å (Kong et al., Inorganic Chemistry, 2008; COD 4306484). The relaxed volume is 0.8% larger. In the measured cell, the relaxed fractional coordinates put every atom within 0.04 Å of its measured place.", "Measured: band gap 5.76 eV.", "Measured: volume 13.69 Å³/atom (293 K, diffraction)."], "notes_on_the_results": {"notes": ["Through its 4 O, Ge shares corners with 4 B. Through its 4 O, B1 shares corners with 2 Ge and 2 B (B–O–B 123 to 125°). Through their 3 O, B2 and B3 each share corners with 1 Ge and 2 B (B–O–B 118 to 125°). That count leaves out Cs.", "The relaxed crystal is itself among the listed phases, one from the Materials Project, and the Materials Project or the COD lists a sample in its space group.", "No moments survive from a start with parallel spins.", "The band gap is direct, at Γ."]}, "run_times": {"relaxation_and_ground_state": ["The learned potential PET-MAD, first guess at the structure, which DFT may not use (48 atoms): 22 s on 4 vCPUs (AMD EPYC).", "r²SCAN single point, 2 runs (48 atoms): 13 s (16 k-points, spin-polarised) and 30 s (72 k-points) on 16 vCPUs (AMD EPYC).", "r²SCAN relaxation (48 atoms, 16 k-points, 7 steps): 18 s on 16 vCPUs (AMD EPYC).", "r²SCAN single point with band energies, 2 runs (48 atoms, 16 k-points): 10 s (bands at 4 k-points) and 32 s (bands at 47 k-points) on 16 vCPUs (AMD EPYC).", "Together these used 29 vCPU-minutes."]}}